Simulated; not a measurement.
{"material": "PtTeS on MoSeS", "family": "stacked monolayers of transition-metal dichalcogenides", "design": {"first": "MoSeS", "second": "PtTeS"}, "what": "The band offsets of one monolayer on another. The barrier for an electron is the second sheet's conduction edge less the first's, and for a hole the first's valence edge less the second's. Where a sheet's two faces are of different elements, the one named last faces the other sheet. A polar sheet's free structure may be given either way up. No sheet's stability was tested. Structures are Cartesian, in Å.", "method": "Each free sheet is relaxed in r²SCAN+rVV10 within its structure type, after a rough relaxation in PBEsol. Its band edges against the vacuum are HSE06's, with r²SCAN's shift by spin–orbit coupling. A slightly strained common cell, relaxed in r²SCAN+rVV10, adds the dipole that joining makes. It stands for a twisted or incommensurate stack, on which the spacing and binding depend. The sheets' mixing of states and screening of each other are left out, as are excitons, and an alloy is one ordered cell. All is in VASP, without spin polarisation.", "check_against_measurements": {"summary": "Five measured barriers for electrons, all between dichalcogenides of Mo, W or Pt, were missed by 0.07 eV on average, and the difference between two that share a sheet by 0.13 eV, against 0.29 for predicting no change. Three are differences of excitons' energies that neglect their binding, so are probably too small (Baranowski 2017, Catanzaro 2023, Zhao 2024), one is converted from a valence offset (Li 2021, with Goryca 2019's gaps), and the only one from tunnelling spectra was missed by 0.26 eV (Zhang 2025). No polar sheet, no sheet of Zr, Hf or Pd, and no gap or binding energy was checked.", "properties": {"barrier for electrons": {"bar": "missed, with only five measured junctions and four independent changes, where it asks for six of each (their error in a change was 0.13 eV, against 0.29 for predicting none)", "least_change_taken_as_resolved": "0.3 eV"}}, "failed": {"barrier for holes": "an error in a change of 1.12 eV, against a bar of 0.35 and 1.07 for predicting no change, mostly through three doubtful measurements among nine"}}, "caution": "Some of these results are doubtful; see the notes after them.", "first": {"name": "MoSeS", "formula": "MoSeS", "structure_type": "trigonal prisms, like MoS₂", "edges_against_the_facing_vacuum_eV": {"r2SCAN": {"valence": -6.197, "conduction": -4.538}, "HSE06": {"valence": -6.444, "conduction": -4.41}, "HSE06_with_spin_orbit_shift": {"valence": -6.354, "conduction": -4.416}}, "edges_in_this_cell's_zone": ["K", "K"], "gap_eV": 1.938, "least_direct_gap_eV": 1.938, "vacuum_rise_from_far_to_facing_side_eV": 0.748, "before_relaxing": {"symbols": ["S", "Mo", "Se"], "cell": [[3.1571, 0.0, 0.0], [-1.57855, 2.734129, 0.0], [0.0, 0.0, 17.374148]], "positions": [[-0.0, 1.822753, 7.0], [0.0, 0.0, 8.576602], [-0.0, 1.822753, 10.374148]]}, "relaxed": {"symbols": ["S", "Mo", "Se"], "cell": [[3.239897, 0.0, 0.0], [-1.619949, 2.805833, 0.0], [0.0, 0.0, 17.215508]], "positions": [[-0.0, 1.870555, 7.0], [-0.0, 0.0, 8.522285], [-0.0, 1.870555, 10.215508]]}}, "second": {"name": "PtTeS", "formula": "PtTeS", "structure_type": "octahedra, like CdI₂", "edges_against_the_facing_vacuum_eV": {"r2SCAN": {"valence": -6.576, "conduction": -5.498}, "HSE06": {"valence": -6.78, "conduction": -5.339}, "HSE06_with_spin_orbit_shift": {"valence": -6.597, "conduction": -5.367}}, "edges_in_this_cell's_zone": ["Γ", "K"], "gap_eV": 1.23, "least_direct_gap_eV": 1.786, "vacuum_rise_from_far_to_facing_side_eV": 1.621, "before_relaxing": {"symbols": ["S", "Pt", "Te"], "cell": [[3.4463, 0.0, 0.0], [-1.72315, 2.984583, 0.0], [0.0, 0.0, 17.243592]], "positions": [[-0.0, 1.989722, 7.0], [0.0, 0.0, 8.359818], [1.72315, 0.994861, 10.243592]]}, "relaxed": {"symbols": ["S", "Pt", "Te"], "cell": [[3.755893, 0.0, 0.0], [-1.877947, 3.252699, 0.0], [0.0, 0.0, 16.6527]], "positions": [[-0.0, 2.168466, 7.0], [-0.0, 0.0, 8.208981], [1.877947, 1.084233, 9.6527]]}}, "alignment": "type II, with electrons in PtTeS and holes in MoSeS, 1.10 eV apart", "barriers_from_first_into_second_eV": {"electron": -0.838, "hole": 0.129}, "stack": {"principal_strains": [[0.002, 0.002], [-0.002, -0.002]], "spacing_A": 3.245, "rigid_binding_meV_per_A2": 16.5, "rise_of_second_sheet_by_the_dipole_eV": 0.114, "before_relaxing": {"symbols": ["S", "Mo", "Se", "S", "Mo", "Se", "S", "Mo", "Se", "S", "Mo", "Se", "S", "Pt", "Te", "S", "Pt", "Te", "S", "Pt", "Te"], "cell": [[6.492608, 0.0, 0.0], [-3.246305, 5.622764, 0.0], [0.0, 0.0, 23.270208]], "positions": [[0.0, 1.874254, 10.215508], [0.0, 0.0, 8.693223], [0.0, 1.874254, 7.0], [-1.623152, 4.685636, 10.215508], [-1.623152, 2.811382, 8.693223], [-1.623152, 4.685636, 7.0], [3.246304, 1.874254, 10.215508], [3.246304, 0.0, 8.693223], [3.246304, 1.874254, 7.0], [1.623152, 4.685636, 10.215508], [1.623152, 2.811382, 8.693223], [1.623152, 4.685636, 7.0], [2.474202, 0.17, 13.617508], [3.556304, 2.044255, 14.826489], [1.392101, 2.044255, 16.270208], [-0.772102, 2.044255, 13.617508], [0.31, 3.918509, 14.826489], [-1.854204, 3.91851, 16.270208], [2.474202, 3.91851, 13.617508], [0.31, 0.17, 14.826489], [4.638405, 0.17, 16.270208]]}, "relaxed": {"symbols": ["S", "Mo", "Se", "S", "Mo", "Se", "S", "Mo", "Se", "S", "Mo", "Se", "S", "Pt", "Te", "S", "Pt", "Te", "S", "Pt", "Te"], "cell": [[6.492608, 0.0, 0.0], [-3.246305, 5.622764, 0.0], [0.0, 0.0, 23.11729]], "positions": [[0.006464, 1.873385, 10.204737], [-0.000116, -0.000935, 8.691477], [0.000553, 1.874128, 7.0], [-1.62488, 4.68194, 10.213726], [-1.622342, 2.810398, 8.692115], [-1.623417, 4.685194, 7.001009], [3.247637, 1.874893, 10.217011], [3.244254, 0.000788, 8.692094], [3.246583, 1.874438, 7.001285], [1.617733, 4.689906, 10.210329], [1.624912, 2.812615, 8.691291], [1.622783, 4.6861, 7.000574], [2.478121, 0.174877, 13.453443], [3.556, 2.044045, 14.67146], [1.389059, 2.044181, 16.11729], [-0.783092, 2.046518, 13.461567], [0.309439, 3.918793, 14.664157], [-1.852715, 3.920779, 16.115734], [2.480054, 3.91149, 13.455694], [0.31028, 0.169306, 14.662642], [4.640509, 0.167778, 16.116706]]}}, "notes_on_the_results": {"warnings": ["One barrier is too near zero for this method to settle the type of alignment."]}, "run_times": ["r²SCAN+rVV10 relaxation of a free sheet in VASP, on 10×10 k-points (3 atoms): 259 s on 16 vCPUs (AMD EPYC).", "r²SCAN and HSE06 bands of a free sheet in VASP, on 18×18 k-points (3 atoms): 279 s on 16 vCPUs (Intel Xeon).", "r²SCAN bands of a free sheet with spin–orbit coupling in VASP, on 36×36 k-points (3 atoms): 435 s on 16 vCPUs (Intel Xeon).", "r²SCAN+rVV10 relaxation of a free sheet in VASP, on 8×8 k-points (3 atoms): 341 s on 16 vCPUs (Intel Xeon).", "r²SCAN and HSE06 bands of a free sheet in VASP, on 12×12 k-points (3 atoms): 122 s on 16 vCPUs (AMD EPYC).", "r²SCAN bands of a free sheet with spin–orbit coupling in VASP, on 24×24 k-points (3 atoms): 206 s on 16 vCPUs (Intel Xeon).", "r²SCAN+rVV10 search for the stack's spacing in VASP, on 4×4 k-points (21 atoms): 1,387 s on 16 vCPUs (AMD EPYC).", "r²SCAN+rVV10 relaxation of the stack in VASP, on 4×4 k-points (21 atoms): 660 s on 16 vCPUs (AMD EPYC).", "r²SCAN+rVV10 energy and dipole of the stack in VASP, on 4×4 k-points (21 atoms): 288 s on 16 vCPUs (Intel Xeon).", "r²SCAN+rVV10 energy and dipole of the stack's lower sheet in VASP, on 4×4 k-points (12 atoms): 215 s on 16 vCPUs (AMD EPYC).", "r²SCAN+rVV10 energy and dipole of the stack's upper sheet in VASP, on 4×4 k-points (9 atoms): 85 s on 16 vCPUs (AMD EPYC)."]}